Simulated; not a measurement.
{"formula": "BaSrCa5", "space_group": "C2/c", "property": "electric field gradients and quadrupole couplings", "method": {"name": "r²SCAN", "program": "dft", "known_error": "In our tests on 74 crystals, 83 quadrupole couplings of various elements lay typically 10% from the measured ones, and within 25% four times in five, though small ones can be far off."}, "notes": ["The gradients are for atoms at rest. Vzz is the tensor's principal value of largest size. A coupling is the size of eQVzz/h, for the isotope's tabulated quadrupole moment Q (Stone, IAEA, INDC(NDS)-0833, 2021). A site's number counts its element's sites in the structure's order."], "caution": "Some of these results are doubtful; see the notes after them.", "structure": {"cell": {"a": 9.6, "b": 11.197, "c": 13.333, "beta": 107.56}, "sites": [["Ba", "4e", 0, 0.233, 0.25], ["Sr", "4c", 0.25, 0.25, 0], ["Ca", "4e", 0, 0.8855, 0.25], ["Ca", "8f", 0.1091, 0.4403, 0.6517], ["Ca", "8f", 0.1778, 0.089, 0.544]], "relaxed_in": "r²SCAN", "starting_structure": "a calculated one from the Alexandria database"}, "values": {"sites": {"Ba": {"Vzz_1e21_V_per_m2": -3.25, "asymmetry": 0.4, "Vzz_axis": "at 90° to its shortest bond (to Ca)", "isotope": "137Ba", "quadrupole_coupling_size_MHz": 18.5, "highest_NQR_line_MHz": 9.52}, "Sr": {"Vzz_1e21_V_per_m2": 0.85, "asymmetry": 0.49, "isotope": "87Sr", "quadrupole_coupling_size_MHz": 6.28, "highest_NQR_line_MHz": 1.03}, "Ca1": {"Vzz_1e21_V_per_m2": -0.63, "asymmetry": 0.01, "isotope": "43Ca", "quadrupole_coupling_size_MHz": 0.622, "highest_NQR_line_MHz": 0.133}, "Ca2": {"Vzz_1e21_V_per_m2": 0.64, "asymmetry": 0.3, "isotope": "43Ca", "quadrupole_coupling_size_MHz": 0.632, "highest_NQR_line_MHz": 0.134}, "Ca3": {"Vzz_1e21_V_per_m2": -0.31, "asymmetry": 0.93, "isotope": "43Ca", "quadrupole_coupling_size_MHz": 0.304, "highest_NQR_line_MHz": 0.059}}}, "ground_state": {"method": "r²SCAN", "program": "dft", "energy_above_hull_meV_per_atom": 70, "magnetic_order": "none", "kind_of_order_is_decided_in_this_method": false}, "notes_on_the_results": {"notes": ["At Sr, Ca1, Ca2 and Ca3, a coarser mesh of k-points may change the gradient by up to a quarter, or by 0.04 × 10²¹ V/m² where it is small.", "Where the asymmetry is near 1, Vzz's sign and axis say little.", "The remaining notes are on the crystal's structure and ground state.", "No moments are counted, by the atomic spheres and the net moment, but the run that gives the ground state's energy is spin-polarised, which the real crystal may not be. Its spin density's absolute value adds up to 0.35 μB per atom. Other results here may be for a state without spin. A rougher run with a net moment of 2 μB held in the primitive cell lay 5.0 meV per atom lower, so a state with moments probably lies lower."]}, "run_times": {"this_property": ["r²SCAN single point with electric field gradients, 2 runs (14 atoms): 16 s (144 k-points) and 36 s (300 k-points) on 16 vCPUs (AMD EPYC)."]}}